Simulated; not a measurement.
{"formula": "Ag2MgSnTe4", "space_group": "I-42m", "property": "spin–orbit splittings at the band edges", "method": {"name": "r²SCAN with spin–orbit coupling", "program": "dft", "known_error": "In our tests on 11 semiconductors with no atom heavier than tellurium, r²SCAN's split-off energies were typically 5% under the measured ones (in Carrier and Wei, arXiv:cond-mat/0403409), while its gaps are usually too narrow, and its spin splittings have had only one test against measurement (Sakano et al., arXiv:1205.3005)."}, "notes": ["The bands, and so the gap, were made self-consistent with spin–orbit coupling, with no atom moved.", "The remaining notes are on the crystal's structure and ground state.", "The ground state's two gaps alone don't show whether spin–orbit coupling has inverted the bands.", "r²SCAN+rVV10 puts Cu's and Ag's filled d levels too high, so such a compound's gap is typically 0.6 to 1.1 eV too narrow, and can close.", "With spin–orbit coupling a gap in r²SCAN+rVV10 is usually too narrow, unless the bands are inverted, so it needn't be nearer the real one than the gap without."], "caution": "Some of these results are doubtful; see the notes after them.", "values": {"r²SCAN_gap_without_the_coupling_eV": 0.42, "r²SCAN_gap_with_the_coupling_eV": 0.24, "valence_top_at": "Γ", "conduction_bottom_at": "Γ", "valence_split_off_energy_eV": 0.6, "valence_spin_splitting_meV": 0, "valence_spin_splitting_coefficient_α_eV_Å": 0.2, "conduction_spin_splitting_meV": 0, "conduction_spin_splitting_coefficient_α_eV_Å": 0.08}, "structure": {"cell": {"a": 6.396, "c": 12.93}, "sites": [["Ag", "4d", 0, 0.5, 0.25], ["Mg", "2a", 0, 0, 0], ["Sn", "2b", 0, 0, 0.5], ["Te", "8i", 0.2478, 0.2478, 0.3726]], "relaxed_in": "r²SCAN+rVV10", "starting_structure": "a calculated one, made by putting other elements into a structure from the Materials Project or the Crystallography Open Database and relaxing it with the learned potential PET-OMat"}, "ground_state": {"method": "r²SCAN+rVV10", "program": "dft", "energy_above_hull_meV_per_atom": 42, "magnetic_order": "none"}, "notes_on_the_results": {"notes": ["In so narrow a gap the coupling may have inverted the bands, which this calculation doesn't check.", "r²SCAN's gap with the coupling, 0.24 eV, is well under HSE06's with spin–orbit coupling, 0.61, which can make the spin splittings many times too large.", "Without the coupling, the valence edge at Γ has three levels within 203 meV. With it, the second pair of levels there lies 93 meV lower than the first, and the third 673 meV lower. That fits one threefold level which the crystal field has split, with a split-off energy of 602 meV, though the levels' orbitals weren't examined.", "Without the coupling, the conduction edge isn't a threefold level that lies clear of the other bands, so it gets no split-off energy.", "Spins at the valence edge: the band's two branches lie within 1 meV of each other. Near Γ they part by 2αk, with a linear coefficient α of 0.20 eV Å across [0 0 1] and next to nothing along it. The two branches carry next to no spin.", "Spins at the conduction edge: the band's two branches lie within 1 meV of each other. Near Γ they part by 2αk, with a linear coefficient α of 0.08 eV Å across [0 0 1] and next to nothing along it. The spins turn the opposite way to k as k goes round the point, in Dresselhaus's pattern. Their component along any one axis makes up at most 50% of their squared length, with each direction of k weighted by its splitting squared. By the same measure, Rashba's pattern makes up 0%.", "The remaining notes are on the crystal's structure and ground state.", "Another structure of this formula, one from Alexandria in space group I-4, lies 8 meV per atom below the crystal."]}, "run_times": {"this_property": ["r²SCAN single point, 2 runs (8 atoms): 8 s (32 k-points) and 11 s (147 k-points) on 4 vCPUs (AMD EPYC).", "r²SCAN single point with band energies, 2 runs (8 atoms, 5×5×5 k-mesh): 11 s (bands at 3 k-points) and 21 s (bands at 61 k-points) on 4 vCPUs (AMD EPYC).", "r²SCAN+SOC single point with band energies (8 atoms, 75 k-points, with a search for the band edges over many further k-points): 32 s on 16 vCPUs (AMD EPYC).", "Together these used 12 vCPU-minutes."]}}